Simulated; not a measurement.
{"film": "amorphous In–Ga oxide (In:Ga = 1:5)", "defect": "one added H", "series": "Added H atoms in amorphous In–Ga oxide (In:Ga = 1:5), from site to site", "method": "Plane-wave PAW DFT in our DFT code, at the one k-point (¼, ¼, ¼) and at the film's own fixed lattice. r²SCAN found the structures, with the middle of a smooth cutoff at 330 eV in the searches and then at 540 eV. HSE06, DD-PBE0 and HISS are single points at those structures, at 510 eV. DD-PBE0 has 1/ε∞ = 0.298 of exact exchange, by the film's calculated ε∞, and HISS is a double range-separated hybrid. An even number of electrons was relaxed without spin, and then tested for a lower magnetic state in r²SCAN, but in the hybrids only at saddles with a narrow gap. \"HSE06, relaxed\" is no single point, but has each structure converged again in HSE06. At each charge DFT relaxed starting structures about the site, and for a full shell that stayed there a learned potential proposed more. The lowest form at the site was taken, which needn't be the lowest in the cell. Where hops were searched, it then settled, step by step, into any lower minimum that it reaches with its electrons kept, either over less than 0.2 eV or, if that minimum is no hop away, by a way no higher than its lowest hop. Values are for the settled form unless they say otherwise. H was searched throughout one sphere, of radius 3.5 Å about an O, so its forms lie at different places. At +1 it's a hydroxyl. At −1 it was searched as H⁻ on metal, and separately as a hydroxyl beside two electrons that metals trap within 4.2 Å of the H, and a level takes the lower of those in each method unless it says otherwise. That second search mostly began by drawing two metals together as the O between them made way. It had no learned potential, hops or settling, so how fast its form arises is unknown, and charge 0 wasn't started from it. A formation energy has the Fermi level at the conduction edge, counts O from ½O₂ and H from ½H₂ at rest, and has Kumagai and Oba's correction for a charge's images. A level (q/q′) is the Fermi level at which those charges tie. Levels are counted from the same method's conduction edge in the perfect cell, with its atoms at rest, so a negative one is in the gap and a positive one in the band. That edge is at Γ, from a 2×2×2 mesh. Electrons that spread over more than a quarter of the atoms are the band's, and give no value. Atoms' shares and charges, lengths and harmonic wavenumbers are r²SCAN's. A free energy adds the ideal gas and three modes for each atom that comes or goes, and no other change in the film's vibrations or edges. To see whether the glass itself had relaxed, each full shell's form was undone, with any missing O put back in the best of up to 25 holes. A form one hop away wasn't, and may include such a gain. It's the end of one of the lowest few hops, and others may end lower. In, Ga and Zn count as bonded to O within 2.65, 2.35 and 2.5 Å, and to H within 2.45, 2.2 and 2.25. A bond to O is broken or made if it passes that by 0.15 Å on both sides. Coordinates are in Å from the O, the vacant site, the H or the middle of two H.", "film's_making": "The film is modelled by 8 cubic, periodic and stoichiometric cells of 180 atoms, with no surface and no hydrogen of their own. A learned potential cooled each from a melt, at 10 K/ps from 1,900 to 700 K, at no pressure. r²SCAN relaxed the cells to zero pressure, though a cube keeps a shear stress of about 1 GPa, and aged them: it put a vacancy (neutral, and +2) or a proton at each O, or a hydride beside each metal atom, relaxed, undid that and relaxed again, and kept any form that was over 0.04 eV lower with no O–O or metal–metal bond. A wider search can still find lower ones. A sputtered or ALD film isn't made so, and its structure may differ.", "known_errors": "At 34 sites r²SCAN's search was repeated with twice the effort and another seed. Of their 60 forms, 49 kept their energy within 0.05 eV. Seven came out lower, by up to 0.4 eV (about 30% of r²SCAN's gap), and four higher, by up to 0.75. Forms in five compositions were relaxed again in cells eight times as large, in r²SCAN at the lower cutoff and with no new search. Some bare vacancies then gave their electrons to the band, and fell by 0.4 to 1.5 eV (30% of r²SCAN's gap or more), so the small cell can hold forms that a film wouldn't. They were all three neutral ones whose filled level lay within 0.3 eV of the conduction edge, three of 13 from there to 0.7, and seven of nine at +1 within 0.6, but none of 13 deeper forms. With electrons kept at the defect, 39 levels moved by 0.05 eV (root mean square; 4% of that gap), and 81 formation energies by 0.06, but 20 others, in which more than five atoms move over 0.5 Å, by 0.18 (15%). At the same structures, 16 r²SCAN levels differed in VASP by 0.04 eV, and 40 formation energies by 0.07 (root mean squares; 3 and 5% of the gap). From each method's conduction edge, 29 levels lay on average 0.57 eV higher in r²SCAN than in the RPA with G₀W₀'s edge, and 0.40 higher in HSE06 (19 and 14% of G₀W₀'s gap). DD-PBE0's and HISS's differed from the RPA's by 2 and 5% of it (root mean squares), though their gaps are 17% wider. Those tests were made before the hydroxyl was searched at −1. With about twice the starts its energy stayed within 0.05 eV at 17 of 24 sites, fell at six, by up to 0.3 eV (about 25% of r²SCAN's gap), and rose at one, by 0.4. A site then also starts from the whole cell's other minima, which lowered about one in eight, by a median of 0.3 eV and up to 1.2. Others may be missed by as much. In cells eight times as large, 20 forms with two electrons trapped beside one H were relaxed again too. Five of the nine whose filled level lay over r²SCAN's conduction edge or within 0.3 eV of it gave them to the band, but none of 11 deeper ones. With their electrons kept, their levels moved by 0.05 eV (root mean square; 3% of r²SCAN's gap). With the hydroxyl, 13 r²SCAN levels differed in VASP by 0.02 eV (2% of the gap), and 11 lay on average 0.57 eV over the RPA's, HSE06's 0.36 over, DD-PBE0's 0.04 under and HISS's 0.06 over (19, 12, 1 and 2% of G₀W₀'s gap). The correction for images puts its whole charge at the H, which by a model of two point charges lowers its level by about 0.02 eV.", "lab_check": "We found no measured thermodynamic level or formation energy of this defect in an amorphous film, so those and their trends with composition are unchecked. r²SCAN and HSE06 make H a shallow donor in crystalline ZnO, In₂O₃ and β-Ga₂O₃, as H or muonium is observed to be, while DD-PBE0 and HISS put its (+1/−1) level 0.3 eV under β-Ga₂O₃'s conduction edge. In dense amorphous InGaZnO₄ each method makes the lowest H⁺ stabler than the lowest H⁻ up to the conduction edge, in all eight cells, and in HSE06 no neutral atom was stable at any of 58 sites, as measured carriers and muons imply. A hydroxyl beside two trapped electrons, which was searched after that check, is stabler than the cell's lowest H⁺ at the edge in one of them in DD-PBE0 and HISS, and in none in r²SCAN or HSE06. With no bar set, H⁻'s filled level there (at the 50 or so sites where it stood out from the valence band) was on average 27% shallower in HSE06 than a measured state that grows with H but may be OH's, and 3 to 6% deeper in HISS and DD-PBE0. Five of hydrogen's harmonic wavenumbers in crystalline ZnO and In₂O₃ were 5.3% from measured ones in r²SCAN (root mean square, with the stretches' anharmonicity taken out), which just misses our bar of 5%. HSE06's gap of amorphous InGaZnO₄ is 21% under measured ones, and DD-PBE0's and HISS's are 8 to 9% over.", "cell": {"atoms": "In12 Ga60 O108", "side_Å": 13.06, "film's_density_g/cm³": 5.5}, "site": "cell 4, site 73, an O that was chosen at random, apart from its cell's others", "cell's_gap_eV": {"r²SCAN": 2.01, "HSE06": 3.14, "DD-PBE0": 4.34, "HISS": 4.18, "HSE06, relaxed": 3.17}, "calculated_static_permittivity_in_the_correction": 11.8, "charges": [{"charge": "+1", "starting_structures": "62, of which 7 went to another place or bonding", "hydrogen_is": "a hydroxyl", "hydrogen": [{"nearest_O_Å": 0.995, "next_O_Å": 1.57, "between_those_O_Å": 2.52, "nearest_O's_metals": "Ga at 1.95 Å (4 O), Ga at 2.24 Å (5 O), In at 2.24 Å (6 O)", "Bader_charge_e": 0.63}], "from_the_chosen_site_Å": 2.76, "film's_change": {"furthest_move": "O by 0.59 Å", "move_over_0.5_Å": "1 O"}, "atoms_within_3.5_Å_xyz": "H 0.00 0.00 0.00; O 0.46 -0.13 0.87; O -0.16 0.29 -1.53; Ga 0.98 1.83 -1.23; Ga 0.92 -1.16 -2.07; Ga 2.11 -1.16 0.89; O 0.89 2.52 0.49; In -0.72 -1.43 2.27; Ga 0.58 1.70 2.17; O 2.05 -1.95 -0.82; Ga -1.79 0.67 -2.51; O -1.69 -2.60 0.69; O -0.67 0.63 3.07; O 2.55 0.99 -1.70; O -0.39 -2.49 -2.16; O 1.37 -2.11 2.23", "H's_wavenumbers_cm⁻¹": [3066, 1114, 1074], "formation_energy_eV": {"r²SCAN": -0.41, "HSE06": -0.22, "DD-PBE0": 0.25, "HISS": 0.08, "HSE06, relaxed": -0.17}, "of_which_the_images'_correction_in_r²SCAN_eV": 0.12, "to_add_for_a_free_energy_eV": {"for its H, against 0.05 bar of H₂": {"250 °C": 0.57}}}, {"charge": "0", "searched_without": "any start from the hydroxyl beside trapped electrons, which with one electron may be a form too, and the lowest", "starting_structures": "2, of which 1 trapped their charge elsewhere in the film and 1 gave electrons to the conduction band", "no_form": "r²SCAN found none here, and the hybrids weren't tried."}, {"charge": "−1", "searched_as": "H⁻ on metal", "starting_structures": "45, of which 6 went to another place or bonding and 5 gave electrons to the conduction band", "hydrogen_is": "H on metal", "hydrogen": [{"nearest_O_Å": 2.573, "its_metals": "Ga at 1.59 Å (3 O), In at 2.34 Å (5 O)", "Bader_charge_e": -0.44}], "from_the_chosen_site_Å": 2.84, "film's_change": {"furthest_move": "Ga by 0.96 Å", "move_over_0.5_Å": "1 Ga and 1 O", "bonds_broken": "2 Ga–O", "bonds_made": "1 Ga–O"}, "atoms_within_3.5_Å_xyz": "H 0.00 0.00 0.00; Ga 0.64 1.12 0.93; In 0.76 -1.80 -1.29; O 0.11 -2.48 0.69; O -1.33 -1.29 -1.87; O 1.56 0.17 2.22; O -0.76 2.19 1.50; O 1.66 2.21 -0.17; O 2.56 -0.83 -0.76; O -1.19 2.26 -1.31; O -2.92 0.43 0.24; Ga -2.14 2.13 0.26; In 0.51 -1.62 2.59; Ga 2.93 1.03 -0.94; Ga -2.93 -0.44 -1.37; Ga 0.63 2.69 -1.74; O 1.73 1.32 -2.51; O -1.52 -1.12 2.80", "H's_wavenumbers_cm⁻¹": [1827, 786, 635], "highest_filled_Kohn–Sham_level_with_over_8%_on_H,_where_near_or_over_the_valence_edge_eV": {"HSE06": -3.13, "DD-PBE0": -4.3, "HISS": -4.07, "HSE06, relaxed": -3.19}, "formation_energy_eV": {"r²SCAN": 0.63, "HSE06": 0.49, "DD-PBE0": 0.0, "HISS": 0.16, "HSE06, relaxed": 0.43}, "of_which_the_images'_correction_in_r²SCAN_eV": 0.12, "to_add_for_a_free_energy_eV": {"for its H, against 0.05 bar of H₂": {"100 °C": 0.32}}}, {"charge": "−1", "searched_as": "a hydroxyl beside two trapped electrons", "starting_structures": "91, of which 7 gave electrons to the conduction band, 11 went to another place or bonding and 1 trapped their charge elsewhere in the film", "hydrogen_is": "a hydroxyl", "hydrogen": [{"nearest_O_Å": 0.996, "next_O_Å": 1.62, "between_those_O_Å": 2.58, "nearest_O's_metals": "Ga at 1.92 Å (4 O), In at 2.24 Å (5 O)", "Bader_charge_e": 0.64}], "trapped_electrons": {"of_the_highest_filled_level": "In with 4 O has 21% (and gains 0.64 e), Ga with 3 O has 21% (and gains 0.57 e)", "closest_of_those_metals": "In–Ga at 2.60 Å, against 3.21 in the perfect film"}, "from_the_chosen_site_Å": 2.76, "film's_change": {"furthest_move": "O by 2.02 Å", "move_over_0.5_Å": "9 O, 5 Ga and 1 In", "bonds_broken": "3 In–O and 6 Ga–O", "bonds_made": "1 In–O and 7 Ga–O"}, "atoms_within_3.5_Å_xyz": "H 0.00 0.00 0.00; O 0.91 0.13 0.38; O -1.17 -0.50 -1.01; Ga 1.25 1.55 1.62; In 2.24 -1.07 -0.98; Ga -0.58 -0.18 -2.72; Ga -2.80 0.46 -0.59; O -0.48 2.92 -0.48; O -2.53 1.22 1.08; O 1.34 -0.45 -2.82; O -0.85 -3.04 0.20; Ga -0.78 -2.37 1.94; O -2.38 -1.36 1.77; Ga -2.10 -2.30 -0.99; Ga -1.54 2.80 0.99; O -0.22 2.49 2.29", "H's_wavenumbers_cm⁻¹": [3091, 1168, 855], "trapped_electrons'_Kohn–Sham_level_eV": {"r²SCAN": -1.44, "HSE06": -2.19, "DD-PBE0": -3.27, "HISS": -2.88, "HSE06, relaxed": -2.25}, "formation_energy_eV": {"r²SCAN": 0.06, "HSE06": -0.29, "DD-PBE0": -0.79, "HISS": -0.62, "HSE06, relaxed": -0.33}, "of_which_the_images'_correction_in_r²SCAN_eV": 0.06, "relaxed_at_+1,_in_r²SCAN_at_the_lower_cutoff": {"over_the_form_given_at_+1_eV": 1.27, "film's_furthest_atom_from_its_first_place_Å": 2.04}}], "level_(+1/−1)_from_the_conduction_edge_eV": {"r²SCAN": 0.24, "HSE06": -0.04, "DD-PBE0": -0.52, "HISS": -0.35, "HSE06, relaxed": -0.08}, "that_level_with_each_form_at_−1_eV": {"searched as H⁻ on metal": {"r²SCAN": 0.52, "HSE06": 0.35, "DD-PBE0": -0.12, "HISS": 0.04, "HSE06, relaxed": 0.3}, "searched as a hydroxyl beside two trapped electrons": {"r²SCAN": 0.24, "HSE06": -0.04, "DD-PBE0": -0.52, "HISS": -0.35, "HSE06, relaxed": -0.08}}, "stable_charge_at_the_conduction_edge,_before_any_hop": {"r²SCAN": "+1", "HSE06": "−1", "DD-PBE0": "−1", "HISS": "−1", "HSE06, relaxed": "−1"}, "those_methods_agree_on_it": false, "notes": ["In the second form at −1, the film doesn't go back once the defect is undone, but in r²SCAN stays 1.87 eV over where it began."], "note_on_the_runs": "A run of rough relaxations has up to four, with the time of all and the steps of the longest.", "run_times": ["rough r²SCAN relaxations of a search, in our DFT code, 57 runs (180 to 181 atoms): 121 to 2,376 s each on 4 vCPUs (AMD EPYC, Intel Xeon).", "relaxations with a learned potential, and not DFT, 2 runs (181 atoms): 7 to 8 s each on one shared H100.", "r²SCAN relaxation and single point, in our DFT code, 6 runs (180 to 181 atoms): 167 to 380 s each on 8 vCPUs (AMD EPYC, Intel Xeon).", "single points in HSE06, DD-PBE0, HISS, with the search for lower states, in our DFT code, 3 runs (181 atoms): 42 to 52 s each on one H100.", "HSE06 relaxation and single point, in our DFT code, 3 runs (181 atoms): 24 to 44 s each on one H100.", "r²SCAN force constants by finite differences, in our DFT code, 3 runs (181 atoms): 302 to 735 s each on 8 vCPUs (Intel Xeon).", "the molecule H₂ in each method, in our DFT code (2 atoms): 52 s on one H200.", "rough r²SCAN relaxations of a search, in our DFT code (180 atoms): 13 s on one H200.", "r²SCAN relaxation and single point, in our DFT code (180 atoms): 11 s on one H200.", "single points in HSE06, DD-PBE0, HISS, with the search for lower states, in our DFT code (180 atoms): 37 s on one H200.", "HSE06 relaxation and single point, in our DFT code (180 atoms): 20 s on one H200.", "single points in r²SCAN, HSE06, DD-PBE0, HISS, with the search for lower states, in our DFT code (180 atoms): 137 s on one H200.", "single points in HSE06, with the search for lower states, in our DFT code (180 atoms): 36 s on one H200."]}